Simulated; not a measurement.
{"formula": "Sr2Sb", "space_group": "I4/mmm", "property": "surface energy and work function", "of": {"face": "(1 0 1)", "terminations": ["Sr, with Sr at 0.86 Å and Sb at 1.76 Å beneath it as cut", "Sr, with Sb at 0.90 Å beneath it as cut"]}, "method": {"name": "r²SCAN+rVV10 on a slab", "program": "dft", "known_error": "In our r²SCAN tests, work functions were 0.2 eV too low on average and up to 0.7 (37 faces of 16 crystals), and five elements' mean surface energies within 21% of measurement; compounds' are untested."}, "notes": ["The surface stress is rough: in our test on one face of a metal, it went from 0.8 to 1.9 N/m with the mesh and the thickness.", "The cut breaks 13.0 Sr–Sb (3.46 to 3.62 Å) and 13.0 Sr–Sr (3.54 to 4.03 Å) bonds per nm², for the two new faces together.", "The slab's two sides differ, so its energy and stress are their means, and any pair of numbers is in the order of the terminations.", "The slab is bare and stoichiometric. A learned potential (PET-OMat) chose its cut and starting positions, from which r²SCAN+rVV10 relaxed it, with its middle held. A reconstruction may have been missed, and no other thickness was tried.", "The values leave out spin–orbit coupling."], "values": {"mean_surface_energy_J_per_m2": 0.61, "work_function_eV": [2.27, 2.32], "mean_tensile_surface_stress_averaged_over_directions_N_per_m": 0.5, "outer_atoms_move_out_from_slab_middle_A": [{"Sr": 0.45}, {"Sr": -0.47}]}, "structure": {"cell": {"a": 5.008, "c": 17.744}, "sites": [["Sr", "4c", 0, 0.5, 0], ["Sr", "4e", 0, 0, 0.1779], ["Sb", "4e", 0, 0, 0.3652]], "relaxed_in": "r²SCAN+rVV10", "starting_structure": "a calculated one from the Materials Project", "slab": {"atoms": 18, "thickness_A": 14.5, "surface_cell": {"a": 5.01, "b": 9.55, "gamma": 105.2}}}, "ground_state": {"method": "r²SCAN+rVV10", "program": "dft", "energy_above_hull_meV_per_atom": 30, "magnetic_order": "none"}, "notes_on_the_results": {"notes": ["Another cut of this face gives 0.61 J/m²."]}, "run_times": {"this_property": ["The learned potential PET-OMat, first guess at the structure, which DFT may not use (6 atoms): 8 s on 4 vCPUs (Intel Xeon).", "The learned potential PET-OMat, screening and relaxations of candidate slabs, 4 runs (at most 112 atoms): from 23 s (1 face) to 1.9 min (12 faces) on 16 vCPUs, summing to 3.9 min.", "r²SCAN+rVV10 relaxation in a fixed cell, 5 runs (cell with vacuum): from 12 s (12 atoms, 64 k-points, 4 steps) to 2.0 min (48 atoms, 16 k-points, 5 steps) on 16 vCPUs (AMD EPYC), summing to 6.6 min.", "r²SCAN+rVV10 single point, 6 runs: from 12 s (12 atoms, 121 k-points, cell with vacuum) to 2.2 min (24 atoms, 55 k-points, cell with vacuum) on 16 vCPUs (AMD EPYC), summing to 6.0 min.", "r²SCAN+rVV10 single point, 4 runs: from 39 s (6 atoms, 968 k-points) to 2.1 min (6 atoms, 924 k-points) on 4 vCPUs, summing to 5.2 min.", "Together these used 4.7 vCPU-hours.", "These runs were for 5 cuts of its faces together."]}}